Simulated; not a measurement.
{"material": "amorphous Hf₅₁Zr₂₅Al₁₄Ti₁₀ oxide", "nominal_atomic_percent": {"Al": 4.78, "Hf": 17.41, "O": 65.87, "Ti": 3.41, "Zr": 8.53}, "how_its_cells_were_made": "The learned potential PET-MAD-S 1.6 cooled 6 melts of about 99 atoms (starting temperature 3900 to 4400 K) at 86 to 96 K/ps, with its pressure corrected to DFT's, to 45% of their starting temperature, and then to 300 K in a few ps. VASP, in r²SCAN+rVV10 without spin, then relaxed each glass's atoms and volume at 0 K. Springs kept the hot anions from pairing. So fast a quench leaves more disorder than a real glass has, and the composition may really crystallise or unmix.", "cell": "Number 1 of 6. One cell's values scatter about the glass's.", "atoms_in_the_cell": {"Al": 4, "Hf": 17, "O": 64, "Ti": 4, "Zr": 8}, "structure": {"method": "A learned potential's quench, last relaxed in r²SCAN+rVV10 by our DFT code.", "cubic_cell_side_angstrom": 10.458, "positions_angstrom": {"Al": [[3.22, 6.68, 8.31], [5.92, 7.59, 10.38], [7.31, 2.88, 10.38], [4.31, 10.05, 1.17]], "Hf": [[3.22, 2.18, 6.57], [4.32, 2.31, 9.96], [1.85, 3.68, 1.51], [10.12, 8.6, 9.21], [9.01, 6.41, 6.92], [10.25, 3.21, 5.52], [1.05, 4.37, 8.69], [9.24, 2.89, 2.41], [1.48, 1.25, 10.0], [3.03, 5.3, 5.61], [6.79, 0.02, 3.44], [6.86, 10.35, 9.87], [4.0, 9.77, 8.0], [4.29, 2.35, 3.37], [5.81, 5.02, 1.42], [9.02, 1.77, 8.35], [5.99, 7.25, 6.75]], "O": [[0.51, 7.5, 0.3], [10.42, 4.55, 10.38], [6.5, 3.81, 6.23], [0.02, 9.8, 5.36], [0.66, 10.1, 2.62], [8.14, 1.17, 2.35], [10.19, 1.96, 3.95], [8.53, 9.13, 10.35], [6.09, 1.74, 4.4], [2.38, 9.22, 4.74], [10.28, 8.03, 7.19], [3.32, 8.15, 9.3], [0.53, 10.05, 10.34], [2.13, 5.68, 1.84], [2.9, 1.22, 8.48], [8.36, 9.19, 2.82], [9.45, 6.75, 2.35], [0.39, 2.4, 8.64], [3.9, 3.55, 5.12], [3.41, 8.65, 1.94], [2.34, 3.23, 10.03], [9.29, 6.72, 8.99], [3.09, 0.91, 0.7], [4.68, 5.86, 7.75], [5.67, 3.94, 3.21], [7.39, 6.19, 5.42], [4.51, 8.58, 6.39], [10.08, 4.69, 7.14], [4.78, 6.39, 5.13], [4.65, 6.51, 0.67], [4.84, 2.93, 8.0], [6.06, 8.59, 3.97], [4.8, 0.74, 6.77], [7.66, 0.07, 5.32], [2.45, 4.07, 7.22], [7.21, 0.57, 8.0], [5.77, 4.06, 10.03], [7.69, 3.31, 8.69], [6.85, 5.99, 2.98], [9.66, 10.31, 8.0], [0.14, 4.35, 2.53], [1.24, 1.92, 6.0], [4.96, 0.49, 2.57], [4.8, 0.13, 9.66], [3.34, 1.1, 4.78], [8.5, 3.91, 4.19], [2.49, 6.73, 4.13], [0.26, 2.05, 1.14], [6.11, 1.68, 0.32], [5.96, 8.35, 8.73], [2.27, 6.87, 6.82], [8.46, 1.35, 10.27], [2.25, 5.83, 9.45], [4.06, 3.46, 1.44], [7.19, 5.87, 7.84], [7.88, 3.97, 1.2], [7.85, 8.25, 6.58], [1.16, 4.67, 4.89], [2.24, 2.42, 3.0], [5.92, 9.13, 0.86], [8.75, 2.16, 6.42], [2.01, 9.53, 7.47], [9.79, 6.85, 4.9], [7.16, 6.4, 0.36]], "Ti": [[1.4, 8.55, 6.19], [6.11, 4.38, 8.1], [8.97, 9.73, 6.37], [6.84, 4.59, 4.51]], "Zr": [[9.21, 6.02, 0.44], [6.55, 1.67, 6.33], [4.04, 8.15, 4.23], [1.41, 0.69, 4.17], [8.04, 7.4, 3.71], [9.58, 10.3, 1.51], [0.65, 6.06, 3.5], [2.56, 7.25, 0.66]]}}, "density": {"method": "The volume that VASP's r²SCAN+rVV10 gave after the learned potential's quench.", "known_error": "It was 4% from the measured density (root mean square) in 45 oxide glasses and dense films.", "g_per_cm3": 7.39}, "thermal_conductivity": {"method": "Calculated by the harmonic theory of Allen and Feldman, in r²SCAN+rVV10 without spin, by our plane-wave PAW DFT code. That relaxed the cell's atoms again at its volume, to 0.003 eV/Å, and found its force constants by perturbation theory, at 500 eV and Γ. They were interpolated to 4×4×4 wavevectors, with the long-ranged forces of the Born charges. A mode's diffusivity sums its couplings to the others by the heat flux, and we gave that sum's delta function a Gaussian's standard deviation of 1.2 meV, which is four spacings of the lower half of the modes. The modes have Bose–Einstein statistics, and the structure is frozen at every temperature. Anharmonicity, the long free paths of sound waves, any electrons' heat and a film's interfaces are left out.", "known_error": "It usually reads low, and it failed its check on films. For about 55 bulk oxide glasses at room temperature, it gave a median 0.8 of the measured value, and 0.65 to 1.1 for eight in ten. About a quarter of those were measured as diffusivities, which we multiplied by our own heat capacities. For 19 oxide and nitride films the median was 0.8 too, but that range was 0.5 to 1.6, and it predicted the changes between one laboratory's films no better than assuming none. In–Zn and In–Ga–Zn oxides read 0.45 to 0.75, and no oxide of Hf or Zr could be checked. Other temperatures are nearly unchecked, and the cold values can be much lower still, as Si₃N₄'s was at 100 K.", "at_300_k_w_per_m_k": 0.953, "along_x_y_and_z_at_300_k_w_per_m_k": [0.997, 0.939, 0.924], "by_temperature_w_per_m_k": {"100 K": 0.441, "150 K": 0.629, "200 K": 0.773, "250 K": 0.878, "300 K": 0.953, "400 K": 1.05, "500 K": 1.1, "600 K": 1.13}}, "dielectric_response": {"method": "Perturbation theory in r²SCAN+rVV10 by our DFT code, on a shifted 2×2×2 mesh, with the ions' part from the harmonic modes at Γ. One soft mode can dominate that part in a cell.", "known_error": "These weren't themselves checked against measurements. In 356 oxide cells both constants were a median 2% above those of a method in VASP, whose static constant erred by about 25% against measured oxides. That one was 1.6 to 1.8 times too high for five of nine films with much La or Zr, and only 0.4 to 0.6 of the four highest measured constants, those of Nb₂O₅, SrTa₂O₆, LaLuO₃ and a bismuth borate.", "electronic_dielectric_constant": 4.57, "static_dielectric_constant": 22.2, "mean_born_charges_e": {"Al": 2.94, "Hf": 5.12, "O": -2.51, "Ti": 4.89, "Zr": 5.24}}, "run_times": ["r²SCAN+rVV10 relaxation, perturbation theory with a field and Allen–Feldman sums in our DFT code (97 atoms): 661 s on 16 vCPUs (AMD EPYC)."]}